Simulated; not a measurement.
{"formula": "V6CoNi", "space_group": "Pm-3", "property": "plasma frequency and Fermi velocity", "method": {"name": "r²SCAN", "program": "The DFT code and BoltzTraP2 26.3.1", "known_error": "In our tests on 28 metals, its plasma frequencies missed the measured ones by 13% in the median and were mostly too high, most of all in the magnets Fe and FeSn, at 1.7 and 2.6 times the measured."}, "notes": ["BoltzTraP2 interpolated the bands from 2059 irreducible k-points. The sums over the Fermi surface are at 300 K, without spin–orbit coupling. The plasma frequency is Drude's, unscreened. All electrons are taken to have one mean free path λ, which isn't calculated. Correlations that make electrons heavier are left out.", "The remaining notes are on the crystal's structure and ground state.", "r²SCAN puts the magnetic metals Cr, Fe and Co too low in energy beside many of their compounds, so one that has been made can seem unstable, most of all where that element is among its competing phases."], "values": {"plasma_frequency_eV": 2.54, "rms_fermi_velocity_1e5_m_per_s": 1.74, "resistivity_times_mean_free_path_1e-16_ohm_m2": 15.3}, "structure": {"cell": {"a": 4.625}, "sites": [["V", "6f", 0.249, 0, 0.5], ["Co", "1a", 0, 0, 0], ["Ni", "1b", 0.5, 0.5, 0.5]], "relaxed_in": "r²SCAN", "starting_structure": "a calculated one from the Materials Project"}, "ground_state": {"method": "r²SCAN", "program": "dft", "energy_above_hull_meV_per_atom": 3, "magnetic_order": "none"}, "notes_on_the_results": {"notes": ["On their own k-mesh, these sums have 1.00 states per eV and atom at the Fermi level."]}, "run_times": {"this_property": ["r²SCAN single point with band energies, 2 runs (8 atoms, 432 k-points): 9 s (bands at 48 k-points) and 16 s (bands at 121 k-points) on 4 vCPUs (AMD EPYC).", "r²SCAN single point with band energies, 8 runs (8 atoms, 432 k-points): from 9 s (bands at 320 k-points) to 21 s (bands at 1,029 k-points) on 16 vCPUs (AMD EPYC), summing to 1.9 min.", "BoltzTraP2, band interpolation and Boltzmann transport, 5 runs (8 atoms): from 4 s (7 bands, 48 irreducible k-points) to 44 s (8 bands, 2,059 irreducible k-points) on 4 vCPUs (AMD EPYC), summing to 66 s.", "Together these used 36 vCPU-minutes."]}}